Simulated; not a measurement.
{"formula": "La2Pd2Ag", "space_group": "P4/mbm", "property": "orbital make-up of the electronic states", "method": {"name": "r²SCAN, with Löwdin's projections of the states", "program": "our DFT code", "known_error": "In our tests on 61 crystals, our DFT code and VASP agreed within 0.05 eV on a centre and 1 point on a share nine times in ten, but another choice of orbitals often changes a share by 10 to 60% of itself, and typically moves a centre by 0.1 eV, or by 0.3 for an early metal's d and 0.7 for a metal's p."}, "notes": ["Our DFT code projects the states on free atoms' orbitals, made orthogonal by Löwdin's method, and our own script averages over energy, so counts and shares are approximate.", "A shell's centre is the mean energy of the middle 80% of its filled states, over all its element's atoms, and its marks are the means around their 10% and 90% points. Its count includes its share of the bonds, so a formally empty shell has one too.", "Energies are from the Fermi level, and states are counted down to −12 eV, or −17 for La 5d. A shell may have gaps between its marks, so its centre is a mean and needn't be a level. Weight in a distant band can pull a mark far out, and the centre too.", "Densities of states are of both spins, and are converged to about 5%, except beside narrow peaks and in dips. Those at the Fermi level are averaged over about 0.1 eV, so beside a steep edge they take in its tail.", "The rest of the states lies in shells that aren't named, such as most elements' outer s, or in no orbital, as between the atoms. Most metals' empty p shells aren't projected on, so their neighbours' counts and shares take in part of that weight.", "The d shell of La is wide enough to take in part of the neighbours' states, so its weight in the filled states and at the Fermi level can be too high.", "The f shell of La is empty in the free atom, so its count is mixed in from other states, and its weight in the filled states and at the Fermi level depends much on the projection."], "values": {"filled_shells": {"La 5d": {"electrons_per_atom": 2.1, "centre_eV": -2.27, "lower_mark_eV": -4.5, "upper_mark_eV": -0.2}, "La 4f": {"electrons_per_atom": 0.2, "centre_eV": -2.38, "lower_mark_eV": -4.2, "upper_mark_eV": -0.3}, "Pd 4d": {"electrons_per_atom": 9.2, "centre_eV": -3.33, "lower_mark_eV": -4.3, "upper_mark_eV": -2.4}, "Ag 4d": {"electrons_per_atom": 9.8, "centre_eV": -4.71, "lower_mark_eV": -4.9, "upper_mark_eV": -3.8}}, "states_at_the_fermi_level_per_eV_per_atom": 0.74, "mean_states_per_eV_per_atom_in_ranges_from_the_fermi_level": {"−1.5 to 0 eV": 0.42, "−0.3 to 0 eV": 0.55, "0 to 0.3 eV": 0.65, "0 to 1.5 eV": 0.8}, "shares_at_the_fermi_level_percent": {"La 5d": 64, "Pd 4d": 6, "La 4f": 5, "Ag 4d": 1, "the rest": 24}, "states_at_the_fermi_level_per_eV_per_atom_of_its_element": {"La 5d": 1.18, "La 4f": 0.099, "Pd 4d": 0.11, "Ag 4d": 0.039}}, "structure": {"cell": {"a": 7.849, "c": 3.931}, "sites": [["La", "4g", 0.1749, 0.6749, 0], ["Pd", "4h", 0.3714, 0.8714, 0.5], ["Ag", "2b", 0, 0, 0.5]], "relaxed_in": "r²SCAN", "starting_structure": "a calculated one from the Alexandria database"}, "ground_state": {"method": "r²SCAN", "program": "our DFT code", "energy_above_hull_meV_per_atom": 10, "magnetic_order": "none"}, "notes_on_the_results": {"notes": ["Within 1.5 eV of the Fermi level the density of states, per eV and atom and averaged over about 0.1 eV, is highest (1.20) at the upper end of that range. Within 1.5 eV of the Fermi level it is lowest (0.20) at −1.25 eV."]}, "run_times": {"this_property": ["Our DFT code, r²SCAN single point with density of states (10 atoms, 225 k-points, 1,377-point k-mesh for the density of states): 21 s on 16 vCPUs (AMD EPYC)."]}}